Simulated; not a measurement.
{"series": "Al(CH3CH(CH2)CH3)3Cl* → Al(CH3CH(CH2)CH3)3* + Cl* (CH3CH(CH2)CH3 is isobutyl, C4H9), on the clean faces of conductors", "what_changes": "the face", "about": "These values are gathered from the members' own records, and the series may have further members that aren't given here. A pair of members is compared in the methods that have both. The methods disagree on it if two put it in opposite orders, each by more than any stated margin, and it's otherwise too close to tell if one is within that margin. Signs are counted likewise. A percentage is null where the mean size is within the margin. Agreement between methods doesn't show that they're right.", "quantities": [{"quantity": "the reaction's energy, in eV", "methods_and_checks": ["Plane-wave PAW DFT. rev-vdW-DF2 made the structures and vibrations, from starts that learned potentials proposed, and r²SCAN+rVV10, optB88-vdW and RPBE are single points on those structures. optB88-vdW is close kin to rev-vdW-DF2, so their agreement shows little, and RPBE has no dispersion, so it binds large fragments too weakly. A star marks what is adsorbed. Each fragment is alone in its cell on a clean face, where a film that grows is crowded and rough. Energies are electronic, with no zero-point energy unless they say so. Against 9 binding energies of H, O and small molecules on Ru, Rh and Ir, derived from measurements, the mean absolute error was 0.33 eV (29% of the mean size) in rev-vdW-DF2, 0.49 (43%) in r²SCAN+rVV10, 0.33 (29%) in optB88-vdW and 0.29 (25%) in RPBE. In rev-vdW-DF2, all of them were too strong. RPBE's error is mostly that of NH₃ and two alkanes, which it binds too weakly or not at all. In rev-vdW-DF2, 7 differences between them of over 0.2 eV (0.61 on average) were 25% off, and 100% had the right sign. So rev-vdW-DF2 missed our pass mark (0.2 eV and 25%, with differences under 50% off and 85% right in sign). Trends between faces are barely tested. No measured case had a halogen, a precursor or a large ligand, or was on Mo or a compound. In all 26 whole reactions that were checked against tabulated enthalpies (of metal halides, carbonyls and RuO₄), all four methods put the way from the gaseous precursor to the film too far uphill, by a mean 1.6 to 1.9 eV a molecule (47% to 57% of the mean size). Their spread doesn't show this error, and how it's shared among the steps is unknown."], "members": [{"member": "Al₃Sc(111)", "rev-vdW-DF2": -0.42, "r²SCAN+rVV10": -0.45, "optB88-vdW": -0.3, "RPBE": -0.16}, {"member": "Al₃Ta(110)", "rev-vdW-DF2": 0.15, "r²SCAN+rVV10": 0.09, "optB88-vdW": 0.28, "RPBE": 0.33}, {"member": "Al₃Ti(110)", "rev-vdW-DF2": 0.08, "r²SCAN+rVV10": 0.04, "optB88-vdW": 0.2, "RPBE": 0.31}, {"member": "CoAl(110)", "rev-vdW-DF2": -0.56, "r²SCAN+rVV10": -0.71, "optB88-vdW": -0.35, "RPBE": -0.32}, {"member": "IrAl(110)", "note": "Al(CH3CH(CH2)CH3)3Cl* is 0.13 eV higher in rev-vdW-DF2 in the lowest pose found with no bond past the usual limit.", "rev-vdW-DF2": -0.2, "r²SCAN+rVV10": -0.25, "optB88-vdW": -0.13, "RPBE": 0.07}, {"member": "NiAl(100)", "rev-vdW-DF2": -0.32, "r²SCAN+rVV10": -0.31, "optB88-vdW": -0.28, "RPBE": -0.08}, {"member": "NiAl(110)", "rev-vdW-DF2": -0.06, "r²SCAN+rVV10": -0.21, "optB88-vdW": 0.09, "RPBE": 0.07}, {"member": "Ni₂Al₃(10-11)", "rev-vdW-DF2": -0.19, "r²SCAN+rVV10": -0.23, "optB88-vdW": -0.1, "RPBE": 0.07}, {"member": "RhAl(110)", "rev-vdW-DF2": -0.38, "r²SCAN+rVV10": -0.46, "optB88-vdW": -0.25, "RPBE": 0.0}, {"member": "RuAl(100)", "rev-vdW-DF2": -0.09, "r²SCAN+rVV10": -0.1, "optB88-vdW": 0.0, "RPBE": 0.17}, {"member": "RuAl(110)", "rev-vdW-DF2": -0.92, "r²SCAN+rVV10": -1.08, "optB88-vdW": -0.71, "RPBE": -0.5}, {"member": "γ-TiAl(110)", "rev-vdW-DF2": 0.2, "r²SCAN+rVV10": 0.1, "optB88-vdW": 0.37, "RPBE": 0.35}, {"member": "η₂-CuAl(001)", "note": "Al(CH3CH(CH2)CH3)3* has a pose 0.20 eV lower in rev-vdW-DF2 that counts as broken, though its Al–C distance is only 2.77 Å, so its energy depends on where a bond is taken to end.", "rev-vdW-DF2": -0.1, "r²SCAN+rVV10": -0.08, "optB88-vdW": -0.06, "RPBE": -0.09}, {"member": "θ-CuAl₂(001)", "rev-vdW-DF2": 0.08, "r²SCAN+rVV10": 0.06, "optB88-vdW": 0.11, "RPBE": 0.13}, {"member": "θ-CuAl₂(101)", "note": "Al(CH3CH(CH2)CH3)3* is taken as it lands from the gas, with no full bond from its Al to the slab. A form with one may be much lower, and may be the one in which it lands on another face.", "rev-vdW-DF2": -0.21, "r²SCAN+rVV10": -0.24, "optB88-vdW": -0.15, "RPBE": 0.01}]}, {"quantity": "the barrier, as the rise from the reactants to the highest of them, the top and the products, in eV"}]}